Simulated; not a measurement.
{"formula": "MgAs2Se4", "space_group": "C2/m", "property": "band gap", "method": {"name": "HSE06, without phonons or spin–orbit coupling, but for the values that name the coupling", "program": "dft", "known_error": "In our tests on 150 semiconductors to which it gave 1 to 4 eV, HSE06 missed the measured gap by 0.3 eV on average, and was up to about 1 eV too narrow in ionic ones."}, "notes": ["HSE06's band edges were sought on its k-mesh, at points where the ground state's bands lie at or near their edges, and where its own levels pointed to a narrower gap. So a place that symmetry doesn't fix is usually taken from those bands, and is only rough.", "Coordinates of k are in the reciprocal axes of the conventional cell."], "values": {"band_gap_eV": 1.26, "gap_type": "indirect", "valence_top_at": "near k = (0.07, 0.01, −0.4)", "conduction_bottom_at": "zone-boundary point k = (1, 0, 0)", "least_direct_gap_eV": 1.45, "least_direct_gap_at": "near k = (0.08, 0, −0.4)", "band_gap_with_spin_orbit_eV": 1.23}, "structure": {"cell": {"a": 14.429, "b": 3.818, "c": 6.686, "beta": 116.04}, "sites": [["Mg", "2a", 0, 0, 0], ["As", "4i", 0.2552, 0, 0.2731], ["Se", "4i", 0.1313, 0, 0.4638], ["Se", "4i", 0.3745, 0, 0.0307]], "relaxed_in": "r²SCAN", "starting_structure": "a calculated one from the Alexandria database"}, "ground_state": {"method": "r²SCAN", "program": "dft", "energy_above_hull_meV_per_atom": 109, "band_gap_eV": 1.0, "magnetic_order": "none"}, "notes_on_the_results": {"notes": ["The gap with spin–orbit coupling is HSE06's, less the 0.03 eV that the coupling takes from the gap in r²SCAN on this structure."]}, "run_times": {"this_property": ["HSE06 single point with band energies (7 atoms, 108 k-points, bands at 10 k-points): 30 s on 16 vCPUs (AMD EPYC).", "r²SCAN+SOC single point with band energies (7 atoms, 60 k-points, with a search for the band edges over many further k-points): 7 s on 16 vCPUs (AMD EPYC).", "Together these used 9.9 vCPU-minutes.", "Of these, the runs added for a study of the band edges with spin–orbit coupling (methods run: r²SCAN+SOC) used 1.9 vCPU-minutes.", "A calculation may also rest on runs that weren't added for it."]}}